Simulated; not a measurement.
{"formula": "Ta6W5Fe", "space_group": "Immm", "property": "orbital make-up of the electronic states", "method": {"name": "r²SCAN, with Löwdin's projections of the states", "program": "our DFT code", "known_error": "In our tests on 61 crystals, our DFT code and VASP agreed within 0.05 eV on a centre and 1 point on a share nine times in ten, but another choice of orbitals often changes a share by 10 to 60% of itself, and typically moves a centre by 0.1 eV, or by 0.3 for an early metal's d and 0.7 for a metal's p."}, "notes": ["Our DFT code projects the states on free atoms' orbitals, made orthogonal by Löwdin's method, and our own script averages over energy, so counts and shares are approximate.", "A shell's centre is the mean energy of the middle 80% of its filled states, over all its element's atoms, and its marks are the means around their 10% and 90% points. Its count includes its share of the bonds, so a formally empty shell has one too.", "Energies are from the Fermi level, and states are counted down to −12 eV, or −17 for Ta 5d and W 5d. A shell may have gaps between its marks, so its centre is a mean and needn't be a level. Weight in a distant band can pull a mark far out, and the centre too.", "Densities of states are of both spins, and are converged to about 5%, except beside narrow peaks and in dips. Those at the Fermi level are averaged over about 0.1 eV, so beside a steep edge they take in its tail.", "The rest of the states lies in shells that aren't named, such as most elements' outer s, or in no orbital, as between the atoms. Most metals' empty p shells aren't projected on, so their neighbours' counts and shares take in part of that weight.", "These states are calculated without spin–orbit coupling, which would split Ta 5d and W 5d.", "The remaining notes are on the crystal's structure and ground state.", "r²SCAN puts the magnetic metals Cr, Fe and Co too low in energy beside many of their compounds, so one that has been made can seem unstable, most of all where that element is among its competing phases.", "r²SCAN can give a metal moments that are too large, or that the real one lacks, and can choose the wrong order."], "values": {"filled_shells": {"Ta 5d": {"electrons_per_atom": 4.0, "centre_eV": -2.28, "lower_mark_eV": -4.4, "upper_mark_eV": -0.6}, "W 5d": {"electrons_per_atom": 5.0, "centre_eV": -2.14, "lower_mark_eV": -4.3, "upper_mark_eV": -0.6}, "Fe 3d": {"electrons_per_atom": 6.8, "centre_eV": -1.93, "lower_mark_eV": -3.5, "upper_mark_eV": -0.6}}, "states_at_the_fermi_level_per_eV_per_atom": 0.53, "mean_states_per_eV_per_atom_in_ranges_from_the_fermi_level": {"−1.5 to 0 eV": 1.23, "−0.3 to 0 eV": 0.7, "0 to 0.3 eV": 0.47, "0 to 1.5 eV": 0.44}, "shares_at_the_fermi_level_percent": {"W 5d": 41, "Ta 5d": 31, "Fe 3d": 10, "the rest": 18}, "states_at_the_fermi_level_per_eV_per_atom_of_its_element": {"Ta 5d": 0.33, "W 5d": 0.51, "Fe 3d": 0.65}}, "structure": {"cell": {"a": 4.533, "b": 6.407, "c": 13.587}, "sites": [["Ta", "4g", 0, 0.253, 0], ["Ta", "8l", 0, 0.2484, 0.3349], ["W", "2b", 0, 0.5, 0.5], ["W", "4i", 0, 0, 0.1662], ["W", "4j", 0.5, 0, 0.3339], ["Fe", "2c", 0.5, 0.5, 0]], "relaxed_in": "r²SCAN", "starting_structure": "a calculated one from the Alexandria database"}, "ground_state": {"method": "r²SCAN", "program": "our DFT code", "energy_above_hull_meV_per_atom": 39, "magnetic_order": "antiferromagnetic"}, "notes_on_the_results": {"notes": ["Within 1.5 eV of the Fermi level the density of states, per eV and atom and averaged over about 0.1 eV, is highest (1.65) at −0.90 eV. It stays above half of that from −2.58 to −0.23 eV, which reaches beyond those 1.5 eV. Within 1.5 eV of the Fermi level it is lowest (0.24) at +1.20 eV."]}, "run_times": {"this_property": ["Our DFT code, r²SCAN single point with density of states (24 atoms, 144 k-points, 1,152-point k-mesh for the density of states, spin-polarised): 4.3 min on 16 vCPUs (AMD EPYC)."]}}